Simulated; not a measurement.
{"material": "amorphous Sn₁₅Se₈₅", "nominal_atomic_percent": {"Se": 85.0, "Sn": 15.0}, "how_its_cells_were_made": "A learned potential (a NEP) cooled 6 melts of about 100 atoms (starting temperature 1200 K) at 0.7 K/ps, under 0.3 GPa, and another, PET-MAD, annealed them. VASP, in r²SCAN+rVV10 without spin, then relaxed each glass's atoms and volume at 0 K. The melts were cooled under a load, which was chosen to bring six trial glasses near their measured densities. So fast a quench leaves more disorder than a real glass has, and the composition may really crystallise or unmix.", "cell": "Number 6 of 6. One cell's values scatter about the glass's.", "atoms_in_the_cell": {"Se": 85, "Sn": 15}, "structure": {"method": "A learned potential's quench, last relaxed in r²SCAN+rVV10 by our DFT code.", "cubic_cell_side_angstrom": 14.674, "positions_angstrom": {"Se": [[12.48, 0.73, 10.12], [5.92, 3.36, 10.24], [10.26, 5.73, 10.83], [13.13, 1.31, 3.06], [3.54, 11.43, 13.17], [1.52, 8.63, 2.0], [13.96, 2.29, 6.94], [3.76, 3.6, 13.34], [4.43, 11.82, 6.69], [0.8, 9.17, 6.24], [13.19, 7.53, 9.88], [6.69, 2.77, 1.5], [9.0, 4.17, 12.03], [8.04, 11.92, 6.52], [6.27, 11.02, 10.56], [6.85, 0.55, 5.02], [2.72, 6.64, 1.52], [4.19, 7.63, 12.81], [2.42, 12.76, 7.43], [7.72, 0.23, 11.54], [11.38, 6.45, 4.83], [13.23, 1.57, 14.09], [3.27, 7.35, 10.62], [13.34, 12.7, 7.0], [3.81, 6.24, 7.26], [3.7, 7.66, 5.37], [14.39, 0.85, 8.84], [5.36, 7.07, 3.76], [10.07, 4.52, 14.12], [7.86, 7.8, 12.4], [8.52, 9.19, 2.36], [12.34, 4.63, 10.87], [1.09, 14.22, 14.33], [2.92, 12.79, 0.27], [6.36, 11.51, 3.37], [13.66, 11.16, 2.63], [4.31, 3.88, 4.58], [0.78, 12.52, 3.37], [3.65, 3.61, 1.05], [11.77, 8.55, 14.1], [14.53, 10.16, 14.05], [13.45, 9.84, 9.42], [0.85, 1.32, 5.49], [7.87, 5.39, 6.63], [10.51, 0.26, 5.59], [6.06, 2.26, 8.16], [11.91, 12.95, 13.07], [6.09, 6.27, 12.87], [1.54, 2.69, 1.54], [8.54, 11.89, 10.65], [1.96, 4.8, 7.57], [5.81, 1.56, 11.77], [7.3, 13.65, 7.97], [12.3, 8.13, 3.47], [11.3, 7.36, 6.95], [8.14, 3.9, 4.83], [11.13, 13.55, 9.49], [0.46, 5.46, 4.43], [9.24, 2.61, 8.78], [9.91, 9.99, 10.77], [8.86, 2.05, 2.09], [1.95, 4.91, 12.67], [8.41, 9.94, 7.77], [13.39, 6.51, 7.79], [0.42, 3.28, 11.96], [12.23, 3.4, 3.63], [8.52, 11.2, 14.26], [9.03, 9.28, 4.67], [11.98, 0.57, 1.15], [4.03, 1.09, 7.9], [1.12, 8.74, 12.62], [5.98, 14.22, 0.7], [11.99, 11.08, 5.9], [9.52, 12.32, 1.41], [3.36, 0.02, 3.45], [4.77, 12.55, 11.4], [11.08, 3.63, 7.74], [0.86, 12.7, 10.73], [8.64, 6.86, 1.88], [5.7, 11.91, 1.16], [6.39, 8.76, 7.6], [9.35, 0.9, 13.08], [13.36, 5.83, 0.52], [11.77, 12.0, 3.77], [3.3, 9.4, 9.43]], "Sn": [[5.14, 13.33, 4.72], [10.76, 10.67, 13.1], [0.71, 5.09, 1.91], [2.84, 2.73, 6.31], [12.92, 4.07, 13.36], [0.14, 7.97, 4.07], [0.71, 11.7, 5.83], [7.22, 7.59, 5.44], [8.52, 14.57, 0.66], [10.44, 2.81, 5.39], [5.29, 1.81, 3.48], [1.09, 10.18, 10.46], [14.42, 12.5, 13.01], [9.6, 7.15, 14.2], [9.56, 0.19, 7.96]]}}, "density": {"method": "The volume that VASP's r²SCAN+rVV10 gave after the learned potential's quench.", "known_error": "It was about 4% under the measured density in 32 chalcogenide glasses and films.", "g_per_cm3": 4.46}, "thermal_conductivity": {"method": "Calculated by the harmonic theory of Allen and Feldman, in r²SCAN+rVV10 without spin, by our plane-wave PAW DFT code. That relaxed the cell's atoms again at its volume, to 0.003 eV/Å, and found its force constants by perturbation theory, at 300 eV and Γ. They were interpolated to 4×4×4 wavevectors, with the long-ranged forces of the Born charges. A mode's diffusivity sums its couplings to the others by the heat flux, and we gave that sum's delta function a Gaussian's standard deviation of 0.33 meV, which is four spacings of the lower half of the modes. The modes have Bose–Einstein statistics, and the structure is frozen at every temperature. Anharmonicity, the long free paths of sound waves, any electrons' heat and a film's interfaces are left out.", "known_error": "It usually reads low, and it failed its check on changes. For about 35 chalcogenide glasses and films at room temperature, it gave a median of about 0.75 of the measured value, and 0.6 to 1.15 for eight in ten. Most bulk selenides read about 0.7, as did Ge₂Sb₂Te₅, the best-measured film, while one laboratory's films and two Te-rich glasses mostly read high. It followed the changes among bulk Ge–Ga–Se glasses, but among like tellurides it did worse than assuming none. Other temperatures are unchecked, and many such glasses soften or crystallise below 600 K.", "at_300_k_w_per_m_k": 0.126, "along_x_y_and_z_at_300_k_w_per_m_k": [0.155, 0.114, 0.107], "by_temperature_w_per_m_k": {"100 K": 0.116, "150 K": 0.121, "200 K": 0.124, "250 K": 0.125, "300 K": 0.126, "400 K": 0.126, "500 K": 0.127, "600 K": 0.127}}, "dielectric_response": {"method": "Perturbation theory in r²SCAN+rVV10 by our DFT code, on one shifted k-point, with the ions' part from the harmonic modes at Γ. One soft mode can dominate that part in a cell.", "known_error": "These weren't checked against measurements, and defect levels in a quenched cell's gap can inflate them. In 99 chalcogenide cells the electronic constant was a median 6% above that of a method in VASP, and the static one 9%.", "electronic_dielectric_constant": 7.52, "static_dielectric_constant": 9.84, "mean_born_charges_e": {"Se": -0.5, "Sn": 2.83}}, "run_times": ["r²SCAN+rVV10 relaxation, perturbation theory with a field and Allen–Feldman sums in our DFT code (100 atoms): 1,162 s on 16 vCPUs (AMD EPYC)."]}